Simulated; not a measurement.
{"formula": "Ca2CuO3", "space_group": "Immm", "property": "the elastic constants, and the bulk, shear and Young's moduli", "method": {"name": "small strains, starting from the crystal as relaxed in r²SCAN", "program": "our DFT code", "run_in": "r²SCAN", "as_run": ["Our DFT code strained the relaxed crystal, in r²SCAN."], "by_quantity": ["bulk modulus: r²SCAN, Hill's mean"], "in_general": "The cell is strained slightly along each independent direction, its atoms are relaxed, and the elastic constants are read from the stresses, in the ground state's own method and magnetic order. The moduli are Hill's means for a dense polycrystal at 0 K. They say how a perfect crystal gives at first, and nothing of when it yields or breaks. Our DFT code, VASP or ABINIT gives the forces and stresses, and our own scripts fit the constants to them. Outside our DFT code they also relax the atoms, and they correct VASP's stress for its cutoff."}, "notes": ["Our DFT code strained the relaxed crystal, in r²SCAN."], "structure": {"cell": {"a": 3.248, "b": 3.774, "c": 12.142}, "sites": [["Ca", "4i", 0, 0, 0.3504], ["Cu", "2a", 0, 0, 0], ["O", "2d", 0.5, 0, 0.5], ["O", "4i", 0, 0, 0.1604]], "relaxed_in": "r²SCAN", "starting_structure": "a measured one from the Crystallography Open Database"}, "values": {"bulk_modulus_in_GPa": 125, "shear_modulus_in_GPa": 71, "Young's_modulus_in_GPa": 179}, "notes_on_the_results": {"notes": ["Elastic constants in GPa (atoms relaxed under strains of about 1%, x along a and y in the plane of a and b, averaged over magnetic domains): C₁₁ = 192, C₁₂ = 38.8, C₁₃ = 49.6, C₂₂ = 282, C₂₃ = 123, C₃₃ = 275, C₄₄ = 112, C₅₅ = 48.2, C₆₆ = 43.0.", "A polycrystal, by Hill's mean: bulk modulus 125 GPa, shear modulus 71.0 GPa, Young's modulus 179 GPa, Poisson's ratio 0.26."]}, "run_times": {"this_calculation": ["Our DFT code, r²SCAN relaxation in a fixed cell for the elastic constants, 6 runs (12 atoms, 135 k-points, spin-polarised): from 11 s (1 step) to 31 s (4 steps) on 4 vCPUs, summing to 2.3 min.", "Our DFT code, r²SCAN relaxation in a fixed cell for the elastic constants, 2 runs (12 atoms, 135 k-points, spin-polarised, 4 steps): 8 to 14 s each on 16 vCPUs (AMD EPYC).", "Our DFT code, r²SCAN relaxation in a fixed cell for the elastic constants (12 atoms, 135 k-points, spin-polarised, 4 steps): 4 s on one H100 GPU.", "Together these used 15 vCPU-minutes and 4 s of an H100."]}}